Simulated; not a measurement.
{"material": "amorphous SiO₂/largely crystalline HfO₂ with an oxide layer of 50% Mg and 50% Sc, at 10.9×10¹⁴ cations/cm²", "family": "thinner and thicker dipole layers between amorphous silica and largely crystalline hafnia", "design": {"dopant": "Sc", "codopant": "Mg", "share": 50, "cations": 12}, "added_cations_1e14_per_cm2": {"Mg": 5.44, "Sc": 5.44}, "method": "Learned potentials made this structure. NEP89 quenched the two films, and PET-MAD relaxed them, and then, with every mass set to 25 u, melted the middle of the stack at 5000 K, held it at 3200 K for 4.5 ps, cooled it to 1400 K in 9 ps and then to 100 K, and relaxed it. r²SCAN at 500 eV (PAW, Γ point, dipole correction) then relaxed it for up to 12 steps, towards 0.12 eV/Å. Atoms tagged 0 stayed where the potentials put them, and those tagged 2 moved as one body. The undoped stacks' and crystalline oxides' values were calculated beforehand in the DFT code, with the same PAW files. A threshold shift is the vacuum step of a blank, which is the same stack with a layer of HfO₂, less this stack's. The blank's layer has as many cations as this one. What HSE06 adds to the blank is taken from a blank with eight. No cell was tested for whether bonds still join the silica to the hafnia.", "check_against_measurements": "At this dose the method failed its check. With La, Al and Y, mean shifts from the blank were 0.37 V off, where predicting no shift gives 0.29, though the three came out in the measured order. From the stack with no layer, which wasn't the check's zero, they were 0.20 V off. The measured values were interpolated or scaled from other doses, and the other elements and quantities are unchecked at this one. Measured with Mg alone, in other stacks: −0.2 V (Ritzenthaler et al., ICICDT 2015) and −0.5 V (Sato et al., VLSI Symposium 2008), both at unknown doses. Measured with Sc alone, in other stacks: −0.05 V for a whole film of its oxide, with fixed charge taken out (Adachi et al., ECS Transactions 11(4), 157, 2007).", "limits": "There is no silicon channel, gate metal or fixed charge, and the layer was put at the interface by hand. The potentials have no explicit long-range electrostatics. PET-MAD's energies favour large dipoles more than r²SCAN's do, so it probably exaggerates differences between layers. The slab's free faces can set its gap. The melt's height is fixed by an assumed volume for each oxide, which the added thickness mostly repeats.", "note": "This is one small glass. Its step scatters from glass to glass by 0.6 to 1.2 V, depending on the layer, so only the mean of many is a prediction. A state's shares are as the DFT code divides it among the atoms, and another division would give other shares.", "zero_of_the_shifts": "The blank only adds HfO₂ to HfO₂, which should shift nothing, yet its vacuum step lies 0.41 ± 0.05 V from that of the stack with no layer, for an unknown cause. So the zero of these shifts is unsure by about that much, and those from the blank were mostly more negative than the measured ones.", "threshold_shift_of_all_cells_V": {"mean": -0.558, "standard_error": 0.078, "cells": 127, "mean_from_the_stack_with_no_layer": -0.146}, "r2SCAN": {"vacuum_step_hafnia_less_silica_eV": -1.751, "slab_gap_eV": 3.893, "highest_filled_state_shares": {"Si": 0.03, "O": 0.95, "Hf": 0.0, "Sc": 0.01, "Mg": 0.01}, "lowest_empty_state_shares": {"Si": 0.0, "O": 0.41, "Hf": 0.58, "Sc": 0.01, "Mg": 0.0}, "threshold_shift_V": 0.167, "largest_force_left_eV_per_angstrom": 0.252, "dopants": {"Mg": {"effective_coordination_number": 4.44, "oxygen_bond_angstrom": 2.035, "share_of_its_oxygens_on_Si": 0.56, "share_of_its_oxygens_on_Hf": 0.48}, "Sc": {"effective_coordination_number": 4.83, "oxygen_bond_angstrom": 2.076, "share_of_its_oxygens_on_Si": 0.52, "share_of_its_oxygens_on_Hf": 0.52}}, "Si_O_Si_bridges": 36, "oxygens_on_one_Si": 24, "O_O_bonds": 0}, "structure_from_the_learned_potentials": {"cell_angstrom": [10.5, 10.5, 29.0], "elements": "Si Si O O O O O Si O O Si O O O Si O O O Si O O Si Si O O O O Si O O O O Si O Si O Si O Si O O O O O Si O Si Si Si O O Si Si O O O O O O Si O O O O O Si O Si Si O Si O O O O Hf O Hf Hf Hf O O O O O O Hf Hf Hf O O O Hf Hf Hf O O O O O Hf O O O O Hf Hf O O Hf O Hf O O O Hf Hf O O O Hf Hf O O Hf O Hf Hf O Hf O Hf O O O O O O O O O O O O Sc Mg O Sc O O Sc Mg O Sc Mg O Mg O O O Mg O Sc O O O O O O Mg Sc", "tags": "000111010100000011001001000110110001111011011111100000000101101100010110222122122112112112122112112122221111222212121212121111222122111111112222111111111111111111111111111", "positions_angstrom": [[7.484, 8.54, 6.212], [7.099, 0.85, 6.2], [1.597, 6.34, 5.869], [3.312, 0.255, 13.976], [8.95, 2.801, 13.86], [0.74, 0.233, 15.391], [4.735, 9.194, 8.878], [4.26, 9.818, 14.793], [6.748, 2.186, 5.334], [1.287, 3.347, 10.129], [2.865, 2.581, 6.336], [6.34, 3.605, 7.444], [8.898, 7.745, 6.258], [1.711, 3.65, 5.9], [1.023, 4.974, 6.511], [5.766, 0.5, 7.1], [5.17, 4.426, 12.179], [8.68, 6.294, 12.361], [5.43, 6.338, 5.975], [4.28, 2.982, 5.696], [3.117, 3.528, 13.411], [6.027, 9.98, 8.35], [9.657, 0.68, 8.03], [10.194, 2.622, 16.195], [5.428, 6.012, 7.59], [2.886, 7.628, 7.826], [1.308, 4.886, 8.113], [4.66, 3.107, 13.109], [0.245, 8.188, 10.47], [9.919, 5.189, 6.319], [6.514, 0.393, 9.593], [5.678, 5.763, 15.841], [6.574, 5.019, 8.227], [10.076, 2.051, 8.825], [5.82, 3.424, 5.903], [9.821, 2.023, 11.512], [8.247, 7.759, 11.763], [1.496, 6.59, 12.005], [1.563, 8.088, 11.327], [6.456, 7.503, 5.545], [7.478, 3.296, 11.588], [8.329, 7.74, 10.12], [7.07, 8.876, 7.76], [1.53, 9.175, 12.542], [8.463, 2.31, 12.343], [6.449, 4.856, 9.805], [9.511, 3.716, 15.106], [5.08, 8.235, 12.348], [0.974, 1.559, 16.271], [3.097, 2.569, 7.936], [2.08, 8.963, 5.74], [1.762, 10.338, 6.57], [2.645, 7.499, 6.221], [8.332, 1.097, 7.22], [2.472, 10.2, 8.014], [7.482, 9.965, 5.4], [10.321, 6.966, 8.27], [2.688, 8.597, 10.265], [4.007, 6.961, 5.532], [9.69, 8.192, 9.303], [2.3, 2.509, 16.125], [2.395, 1.121, 5.816], [9.5, 9.756, 8.86], [3.569, 4.32, 9.865], [0.201, 0.15, 6.9], [9.241, 6.435, 7.148], [7.943, 5.784, 7.84], [0.456, 1.955, 10.322], [3.154, 8.936, 8.748], [1.513, 0.853, 10.756], [2.306, 3.801, 8.947], [5.884, 4.93, 5.247], [5.614, 4.112, 21.736], [5.616, 7.613, 21.73], [8.141, 0.619, 21.93], [0.027, 7.692, 19.503], [8.138, 7.617, 21.927], [4.357, 0.612, 23.313], [5.473, 0.71, 19.674], [9.607, 4.115, 23.325], [2.887, 7.61, 21.92], [4.386, 5.557, 19.464], [3.859, 0.444, 18.464], [0.366, 0.626, 21.732], [1.798, 4.088, 18.305], [1.465, 6.033, 20.07], [4.358, 4.111, 23.319], [8.063, 1.936, 18.126], [2.68, 9.365, 18.009], [5.647, 2.365, 23.693], [7.196, 4.081, 18.078], [0.363, 4.113, 21.742], [9.607, 7.616, 23.314], [6.268, 3.877, 16.135], [0.365, 4.155, 19.66], [3.208, 2.358, 23.748], [9.478, 9.351, 20.008], [8.32, 4.613, 15.723], [0.399, 9.367, 23.676], [4.697, 8.331, 13.997], [1.775, 9.363, 22.209], [0.365, 7.612, 21.732], [2.891, 0.616, 21.923], [3.208, 9.361, 23.734], [3.192, 5.946, 14.101], [0.143, 0.568, 19.591], [5.638, 4.03, 19.508], [1.597, 9.52, 19.927], [8.457, 5.871, 23.747], [9.61, 0.617, 23.317], [5.618, 0.623, 21.734], [1.771, 2.363, 22.222], [6.547, 7.563, 18.112], [5.647, 9.364, 23.681], [4.311, 2.5, 19.886], [7.023, 5.865, 22.219], [2.98, 2.438, 18.342], [8.139, 4.116, 21.939], [2.802, 5.846, 16.573], [3.209, 5.866, 23.745], [5.394, 7.361, 19.654], [7.026, 9.367, 22.217], [5.603, 2.961, 14.413], [4.78, 1.97, 11.899], [4.109, 6.886, 15.543], [9.642, 2.508, 19.324], [4.356, 7.61, 23.309], [1.771, 5.86, 22.221], [8.46, 9.366, 23.745], [10.387, 9.605, 13.752], [0.398, 5.868, 23.693], [7.023, 2.367, 22.224], [5.679, 10.409, 15.215], [9.612, 5.73, 19.236], [6.311, 9.317, 20.135], [8.785, 9.987, 15.096], [6.852, 5.829, 20.065], [6.666, 7.891, 12.156], [9.028, 7.851, 17.892], [3.667, 7.884, 18.723], [8.459, 2.365, 23.753], [5.647, 5.864, 23.685], [0.399, 2.362, 23.696], [2.888, 4.112, 21.936], [9.899, 9.056, 16.552], [10.429, 6.363, 13.45], [7.444, 2.154, 16.247], [3.232, 5.45, 12.114], [0.273, 4.671, 14.579], [9.093, 8.941, 12.433], [2.26, 4.405, 15.158], [6.145, 0.46, 11.452], [0.008, 7.967, 14.752], [7.321, 0.777, 14.779], [7.791, 9.258, 18.712], [0.978, 8.308, 17.745], [7.11, 5.174, 11.707], [6.77, 0.428, 18.217], [4.74, 9.698, 11.823], [4.292, 6.997, 11.742], [2.734, 5.901, 18.529], [4.75, 3.399, 17.542], [5.264, 3.34, 10.389], [1.375, 0.941, 17.803], [3.564, 8.975, 16.101], [7.599, 0.964, 12.72], [9.34, 0.282, 17.917], [6.883, 2.272, 19.997], [1.582, 2.251, 20.082], [2.911, 0.18, 12.044], [7.913, 6.081, 18.192]]}, "structure_after_r2SCAN": {"cell_angstrom": [10.5, 10.5, 29.0], "elements": "Si Si O O O O O Si O O Si O O O Si O O O Si O O Si Si O O O O Si O O O O Si O Si O Si O Si O O O O O Si O Si Si Si O O Si Si O O O O O O Si O O O O O Si O Si Si O Si O O O O Hf O Hf Hf Hf O O O O O O Hf Hf Hf O O O Hf Hf Hf O O O O O Hf O O O O Hf Hf O O Hf O Hf O O O Hf Hf O O O Hf Hf O O Hf O Hf Hf O Hf O Hf O O O O O O O O O O O O Sc Mg O Sc O O Sc Mg O Sc Mg O Mg O O O Mg O Sc O O O O O O Mg Sc", "tags": "000111010100000011001001000110110001111011011111100000000101101100010110222122122112112112122112112122221111222212121212121111222122111111112222111111111111111111111111111", "positions_angstrom": [[7.484, 8.54, 6.212], [7.099, 0.85, 6.2], [1.597, 6.34, 5.869], [3.435, -0.059, 13.674], [8.755, 3.076, 13.608], [0.651, 0.038, 14.837], [4.735, 9.194, 8.878], [4.258, 9.397, 14.489], [6.748, 2.186, 5.334], [1.322, 3.332, 10.131], [2.865, 2.581, 6.336], [6.34, 3.605, 7.444], [8.898, 7.745, 6.258], [1.711, 3.65, 5.9], [1.023, 4.974, 6.511], [5.766, 0.5, 7.1], [5.136, 4.111, 12.027], [8.806, 6.016, 12.095], [5.43, 6.338, 5.975], [4.28, 2.982, 5.696], [2.993, 3.163, 13.067], [6.027, 9.98, 8.35], [9.657, 0.68, 8.03], [10.2, 2.346, 15.826], [5.428, 6.012, 7.59], [2.886, 7.628, 7.826], [1.308, 4.886, 8.113], [4.54, 2.766, 12.834], [0.182, 8.168, 10.482], [9.919, 5.189, 6.319], [6.483, 0.499, 9.528], [5.754, 5.305, 15.389], [6.574, 5.019, 8.227], [10.076, 2.051, 8.825], [5.82, 3.424, 5.903], [9.863, 2.022, 11.496], [8.189, 7.424, 11.564], [1.506, 6.38, 11.748], [1.56, 7.925, 11.237], [6.456, 7.503, 5.545], [7.374, 3.023, 11.307], [8.293, 7.617, 9.949], [7.07, 8.876, 7.76], [1.503, 8.971, 12.472], [8.443, 2.254, 12.222], [6.424, 4.78, 9.778], [9.552, 3.614, 14.935], [5.116, 7.826, 12.049], [0.951, 1.243, 15.839], [3.097, 2.569, 7.936], [2.08, 8.963, 5.74], [1.762, 10.338, 6.57], [2.645, 7.499, 6.221], [8.332, 1.097, 7.22], [2.472, 10.2, 8.014], [7.482, 9.965, 5.4], [10.321, 6.966, 8.27], [2.658, 8.651, 10.259], [4.007, 6.961, 5.532], [9.673, 8.181, 9.267], [2.308, 2.137, 15.75], [2.395, 1.121, 5.816], [9.477, 9.758, 8.866], [3.639, 4.215, 9.788], [0.201, 0.15, 6.9], [9.241, 6.435, 7.148], [7.943, 5.784, 7.84], [0.476, 1.94, 10.291], [3.154, 8.936, 8.748], [1.483, 0.778, 10.662], [2.325, 3.777, 8.924], [5.884, 4.93, 5.247], [5.602, 3.674, 21.282], [5.604, 7.174, 21.276], [8.13, 0.18, 21.476], [-0.027, 7.219, 19.076], [8.127, 7.179, 21.473], [4.345, 0.174, 22.859], [5.454, 0.275, 19.213], [9.595, 3.676, 22.871], [2.875, 7.171, 21.466], [4.369, 5.141, 19.065], [3.826, 0.014, 18.033], [0.355, 0.187, 21.278], [1.788, 3.682, 17.886], [1.423, 5.603, 19.64], [4.347, 3.672, 22.865], [8.044, 1.569, 17.754], [2.668, 8.917, 17.632], [5.635, 1.926, 23.239], [7.109, 3.612, 17.71], [0.351, 3.674, 21.288], [9.596, 7.177, 22.86], [6.111, 3.421, 15.819], [0.334, 3.735, 19.207], [3.196, 1.92, 23.294], [9.474, 8.895, 19.576], [8.52, 4.513, 15.775], [0.387, 8.929, 23.222], [4.711, 7.93, 13.682], [1.764, 8.925, 21.755], [0.353, 7.173, 21.278], [2.879, 0.177, 21.469], [3.197, 8.922, 23.28], [3.257, 5.571, 13.773], [0.114, 0.12, 19.154], [5.603, 3.623, 19.129], [1.596, 9.119, 19.5], [8.446, 5.432, 23.293], [9.599, 0.178, 22.863], [5.606, 0.184, 21.28], [1.76, 1.924, 21.768], [6.501, 7.062, 17.563], [5.635, 8.925, 23.227], [4.303, 2.055, 19.456], [7.012, 5.427, 21.765], [2.926, 1.991, 17.938], [8.127, 3.677, 21.485], [2.886, 5.474, 16.236], [3.197, 5.427, 23.291], [5.453, 6.916, 19.18], [7.014, 8.929, 21.763], [5.423, 2.498, 14.157], [4.748, 1.667, 11.616], [4.191, 6.481, 15.194], [9.629, 2.081, 18.932], [4.344, 7.172, 22.855], [1.759, 5.421, 21.767], [8.448, 8.928, 23.291], [10.208, 9.358, 13.409], [0.386, 5.429, 23.239], [7.011, 1.928, 21.77], [5.653, 9.908, 15.062], [9.587, 5.274, 18.738], [6.342, 8.881, 19.65], [8.73, 9.618, 14.892], [6.848, 5.398, 19.629], [6.604, 7.113, 11.929], [8.992, 7.424, 17.47], [3.678, 7.479, 18.36], [8.448, 1.927, 23.299], [5.635, 5.426, 23.231], [0.387, 1.924, 23.242], [2.876, 3.673, 21.482], [9.904, 8.587, 16.177], [10.51, 6.058, 13.147], [7.497, 1.874, 15.842], [3.223, 5.14, 11.739], [0.344, 4.476, 14.372], [8.698, 8.764, 12.263], [2.301, 4.062, 14.842], [6.268, 0.282, 11.396], [-0.067, 7.683, 14.364], [7.244, 0.343, 14.605], [7.78, 8.867, 18.222], [0.963, 7.849, 17.359], [7.014, 4.98, 11.682], [6.73, 0.066, 17.729], [5.066, 9.35, 11.632], [4.166, 6.768, 11.356], [2.727, 5.497, 18.156], [4.657, 3.005, 17.132], [5.474, 3.025, 10.184], [1.316, 0.518, 17.332], [3.478, 8.536, 15.72], [7.732, 0.844, 12.662], [9.288, -0.13, 17.542], [6.872, 1.824, 19.584], [1.575, 1.811, 19.631], [2.915, -0.038, 11.799], [7.957, 5.598, 17.531]]}, "run_times": ["melt and quench of 2 cells with the learned potential PET-MAD, 64 runs (171 atoms): 2,186 to 6,576 s each on 4 vCPUs (AMD EPYC, Intel Xeon).", "r²SCAN relaxation, 127 runs (171 atoms): 106 to 808 s each on 16 vCPUs (AMD EPYC, Intel Xeon).", "HSE06 single point, 4 runs (171 atoms): 643 to 748 s each on 16 vCPUs (AMD EPYC)."]}